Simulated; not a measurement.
{"formula": "Ta4OTe9I4", "space_group": "C2/c", "property": "band gap", "method": {"name": "HSE06, without phonons or spin–orbit coupling, but for the values that name the coupling", "program": "dft", "known_error": "We have no test on such crystals, and in our tests on other compounds of early transition metals HSE06 was usually wider than the measured gap, mostly an edge of absorption, by 0.4 to 1.0 eV."}, "notes": ["HSE06's band edges were sought on its k-mesh, at points where the ground state's bands lie at or near their edges, and where its own levels pointed to a narrower gap. So a place that symmetry doesn't fix is usually taken from those bands, and is only rough.", "The change that spin–orbit coupling makes to the gap is from HSE06 made self-consistent with it.", "Coordinates of k are in the reciprocal axes of the conventional cell."], "caution": "The crystal's structure or ground state is in some doubt; see the notes after the results.", "values": {"band_gap_eV": 1.09, "gap_type": "indirect, but nearly direct", "valence_top_at": "near k = (0, 0.19, 0)", "conduction_bottom_at": "Γ", "least_direct_gap_eV": 1.1, "least_direct_gap_at": "Γ", "band_gap_with_spin_orbit_eV": 1.07, "least_direct_gap_with_spin_orbit_eV": 1.08}, "structure": {"cell": {"a": 21.957, "b": 6.208, "c": 20.332, "beta": 122.39}, "sites": [["Ta", "8f", 0.0642, 0.0516, 0.3627], ["Ta", "8f", 0.0764, 0.288, 0.2376], ["O", "4e", 0, 0.104, 0.25], ["Te", "4e", 0, 0.648, 0.25], ["Te", "8f", 0.0187, 0.3516, 0.4284], ["Te", "8f", 0.0623, 0.0127, 0.6273], ["Te", "8f", 0.1709, 0.3568, 0.4033], ["Te", "8f", 0.1818, 0.011, 0.8374], ["I", "8f", 0.1412, 0.2021, 0.9966], ["I", "8f", 0.1763, 0.4599, 0.7251]], "relaxed_in": "r²SCAN+rVV10", "starting_structure": "a measured one from the Crystallography Open Database"}, "ground_state": {"method": "r²SCAN+rVV10", "program": "dft", "energy_above_hull_meV_per_atom": 28, "band_gap_eV": 0.61, "band_gap_with_spin_orbit_eV": 0.61, "magnetic_order": "none"}, "notes_on_the_results": {"notes": ["At their nearest, the two edges' k-points lie 0.20 Å⁻¹ apart.", "The coupling changes the ground state's gap by at most a third, and on average narrows its direct gaps by under a third of the least one, so the bands are taken not to be inverted by it.", "The remaining notes are on the crystal's structure and ground state.", "The ground state's band edges weren't searched for again with spin–orbit coupling, so its gap with that may be too wide."]}, "run_times": {"this_property": ["HSE06 single point with band energies, 2 runs (36 atoms): 92 s (12 k-points, bands at 3 k-points) and 1.7 min (5 k-points, bands at 7 k-points) on 32 vCPUs (Intel Xeon).", "HSE06 single point, 2 runs (36 atoms): 38 s (5 k-points) and 60 s (12 k-points) on 32 vCPUs (Intel Xeon).", "HSE06+SOC single point with band energies (36 atoms, 12 k-points, bands at 1 k-point): 22 min on 32 vCPUs (Intel Xeon).", "Together these used 14 vCPU-hours."]}}